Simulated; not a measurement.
{"formula": "Al5C3N", "space_group": "P6_3mc", "property": "point defect", "of": {"defect": "O on N's site"}, "method": {"name": "r²SCAN supercell at one k-point, searched from several starting structures in PBEsol, corrected for its size, and set against HSE06's band edges", "program": "VASP 6.6.1, with our DFT code for the band edges and the permittivity, and pydefect 0.10.1 for the correction", "known_error": "Twenty donors' levels were 0.15 eV from measured ones on average, but the seven deeper than 0.1 eV were 0.4 off and the worst 1.4; formation energies were 0.5 eV off for Schottky and Frenkel pairs, nearly all in halides, and a like calculation of neutral oxygen vacancies was 0.8 eV off."}, "notes": ["Charges from +1 to −1 were calculated, in a supercell of 126 atoms whose images lie 8.7 Å apart. There, at one mean-value k-point, away from Γ, VASP relaxed ten defect structures with PBEsol, and then, with r²SCAN, the best at each charge that the defect held. A relaxation stops, often at its first step in the second functional, once it is predicted to gain under 4 meV more in the first or 8 meV in the second, and that gain is counted. One that runs out of steps may have up to 50 meV left. The size correction (after Kumagai and Oba) uses a static permittivity of 13.8 to 14.4 by axis.", "Aligned by the mean electrostatic potential, HSE06's valence-band top lies 0.52 eV below r²SCAN's, and its conduction-band bottom 0.04 eV below r²SCAN's, whose gap is 1.14 eV with the supercell's settings. Unless it is said below, a deep level stays put while those edges move, so its depth changes by that edge's shift.", "Only the nearest neighbours are listed, so longer bonds may be left out.", "The remaining notes are on the crystal's structure and ground state.", "A real form can lie above another if it is made at high pressure or temperature. DFT can also misrank two forms, as r²SCAN puts rutile above anatase, and hcp Co above bcc.", "The gap in r²SCAN is typically 20 to 30% too narrow, by our tests."], "caution": "Some of these results are doubtful; see the notes after them.", "values": {"host_band_gap_eV": 1.63, "stable_charges": [1, 0], "transition_levels": [{"charges": "+1/0", "above_valence_band_eV": 1.6, "below_conduction_band_eV": 0.02, "kind": "shallow donor"}], "formation_energy_with_fermi_level_at_valence_band_top_eV": {"+1": -0.45, "0": 1.15, "-1": 3.33}, "formation_energy_with_fermi_level_in_mid_gap_eV": 0.36, "growth_for_these_energies": {"favours_the_defect": "most", "chemical_potentials_from_elements_at_0_K_eV": {"O": -5.52, "N": -3.26}, "in_equilibrium_with": ["the phases into which the crystal would decompose, in its place", "elemental Al", "solid Al₄C₃ from the Materials Project", "solid Al₄CO₄ from the Materials Project"]}}, "structure": {"cell": {"a": 3.289, "c": 21.682}, "sites": [["Al", "2a", 0, 0, 0], ["Al", "2a", 0, 0, 0.1883], ["Al", "2b", "1/3", "2/3", 0.0846], ["Al", "2b", "1/3", "2/3", 0.3028], ["Al", "2b", "1/3", "2/3", 0.8946], ["C", "2a", 0, 0, 0.0985], ["C", "2a", 0, 0, 0.3455], ["C", "2b", "1/3", "2/3", 0.9817], ["N", "2b", "1/3", "2/3", 0.218]], "relaxed_in": "r²SCAN", "starting_structure": "a measured one from the Crystallography Open Database"}, "ground_state": {"method": "r²SCAN", "program": "our DFT code", "energy_above_hull_meV_per_atom": 55, "magnetic_order": "none"}, "notes_on_the_results": {"notes": ["The level (+1/0) is shallow: no deeper state of its electron was found by a search that began in PBEsol, and a hydrogen-like model with a calculated band mass of 0.36 free-electron masses binds it by roughly 0.025 eV. No negative state was found to be stable in the gap (though the crossing (+1/−1) lies only 0.26 eV inside the conduction band).", "At a charge of +1, it has 4 Al at 1.83 to 2.18 Å, where N had 4 Al at 1.84 to 2.01 Å.", "At a charge of −1 it or the atoms near it can rearrange, but the best such structure that was found misses being stable by 0.55 eV where it comes nearest: it has 3 Al at 1.82 to 1.85 Å, where N had 4 Al at 1.84 to 2.01 Å (of which 1 Al is now 3.09 Å away), and lies 1.0 Å off the site.", "These energies put the crystal 55 meV per atom above its competing phases of other formulas, so it is taken as level with them, which narrows the chemical potentials' range or fixes them.", "N₂ and O₂ are taken as no richer than at 1000 K and 1 bar, and all else is at 0 K. With the Fermi level less than 0.45 eV above the valence-band top its energy is below zero, so it would form until it had pushed the Fermi level back. No growth is in equilibrium with so unstable a crystal. Its own atoms' chemical potentials are on average 0.05 eV higher than those that are used, and one element's may be several times that, which would shift the formation energies, but not the levels.", "The remaining notes are on the crystal's structure and ground state.", "Another structure of this formula, one from the Materials Project in space group P6_3/mmc, lies 9 meV per atom below the crystal."]}, "run_times": {"this_property": ["Our DFT code, r²SCAN single point (18 atoms, 98 k-points): 10 s on 4 vCPUs (AMD EPYC).", "Our DFT code, HSE06 single point (18 atoms, 128 k-points): 36 s on 16 vCPUs (AMD EPYC).", "Our DFT code, r²SCAN single point with band energies (18 atoms, 162 k-points, bands at 4 k-points): 32 s on 4 vCPUs (Intel Xeon).", "Our DFT code, r²SCAN DFPT Γ-point phonons, permittivity and Born charges with their ground state (18 atoms, 128 k-points, further k-points of its own for the field's response): 39 s on 16 vCPUs (AMD EPYC).", "pydefect, finite-size charge corrections, 10 runs: 2 to 3 s each on 4 vCPUs (AMD EPYC), summing to 23 s.", "Its runs, timed or not, include those on the perfect crystal, and any on an element, but not those behind its hull of competing phases."]}}